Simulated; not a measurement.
{"property": "binding of a point defect to a dislocation", "host": "AlN", "host_structure": "wurtzite", "dislocation": "perfect basal screw dislocation", "burgers_vector": "1/3⟨11-20⟩, 3.11 Å long", "line": "⟨11-20⟩", "form": "shuffle set, in the middle of a six-membered ring (rings as seen along the line)", "defect": "Ca in place of Al", "series": ["Substitutes for Al, and its vacancy, at the perfect basal screw dislocation (shuffle set) in AlN, by defect", "Ca in place of Al at the dislocations of AlN, by dislocation"], "definition": "The defect's energy in the perfect crystal less that at its best place found at the core, each over the same cell without it, so that a positive value means attraction. The defect is defined by the atoms added and removed, and may take any shape. The main value has the Fermi level at the middle of each method's own gap, and on each side the charge that HSE06 makes stable there, among those found. The cores' own bands keep their filling.", "cell": "A periodic cell of 576 atoms, 12.4 Å long along the line, has two straight dislocations of opposite sign. Each lies 15 Å from the nearest other, and the cell was strained to cancel its mean stress, except along the line. They were begun undissociated, and the cell is too small for widely split partials. One dislocation takes the defect.", "method": "Plane-wave PAW DFT in our DFT code, at 0 K, with no vibrations or spin–orbit coupling. Every run has a cutoff of 330 eV (the middle of its fade, and below the program's default for many elements) and Gaussian smearing of 0.01 eV. r²SCAN relaxed the structures, at its own lattice. The values in HSE06 and a dielectric-dependent r²SCAN hybrid (23.6% exact exchange, which is 1/ε∞ in r²SCAN) are single points on those. Each supercell's energy follows our DFT code's search for lower electronic states, magnetic ones included. The reference is a perfect supercell of 576 atoms with the same length along the line. Forces are under 0.02 eV/Å, at the k-point (¼, ¼, ¼). Charged cells have Kumagai and Oba's correction, with r²SCAN's static permittivity (a mean of 8.2), and the two cells are aligned by the potential at the atoms farthest from the cores. A charge counts only where our own test finds its carriers bound to the defect, and not spread through the cell or along a core. A carrier that only a hybrid's own relaxation would trap is missed.", "search": "At the core the learned potential PET-MAD made 57 relaxations, from unlike sites and from random leaps. At each charge of the main search another learned potential relaxed 35 starts. DFT relaxed 9 structures: the lowest of those and some sites picked for their strain or bonding, and at other charges its own lowest. The perfect crystal was searched likewise, with 7 in DFT.", "known_errors": "This kind of calculation missed its small check against measurements. In Si, r²SCAN binds neutral O 44% and neutral B 90% more strongly than measured, and neutral Au 53% more weakly, though measurements average over sites. A weaker check of sites, mostly against images of nitride alloys, passed with 9 of 10: in eight cases in GaN, AlN and diamond (four from one experiment) r²SCAN puts the solute on the observed side of the core, as its size alone would, and in GaN it picks the dislocation that gathers more Al, but not the one that gathers more Mg. Binding energies in other hosts, and the charge levels, are unchecked. In 15 repeats, a cell with 1.8 times the atoms changed r²SCAN's binding by 0.025 eV (3%) on average, and by up to 0.08 eV (20%) for a charged dopant in GaAs. In 5, a longer line changed it by 0.016 eV (1%) on average. In 29 random cases, two searches from different seeds, one twice as wide and neither with exchanges of atoms, gave main values within 0.05 eV in 25. For a vacancy and an interstitial in SiC they differed by 0.6 and 0.7 eV (19 and 66%). In 6 cases the energy at some charge differed by over 0.1 eV, so the other charges and the levels are less sure. On 67 bindings in 14 semiconductors, r²SCAN in VASP differed by 0.024 eV (2%) on average, and at most by 0.18 eV (43%), for Cu in InP. That leaves out five in which VASP ended in another spin state, and those in which it gave no value. In 58 tests of r²SCAN, PBEsol and RPBE on small cells, these settings gave forces within 0.5% of those at 600 eV with the default cores.", "charge": {"at_the_core": -1, "in_the_perfect_crystal": -1}, "binding_energy_eV": {"r²SCAN": 2.09, "HSE06": 2.04, "dielectric-dependent r²SCAN hybrid": 2.16}, "agreement": "All find attraction. They span 0.12 eV, or 6% of their mean size.", "by_charge": {"+3": {"r²SCAN at the core": "not calculated", "r²SCAN in the perfect crystal": "leaves holes in a band"}, "+2": {"r²SCAN at the core": "not calculated", "r²SCAN in the perfect crystal": "leaves holes in a band"}, "+1": {"r²SCAN at the core": "5 N + 1 Al at 2.26–2.78 Å, 2.0 μB", "r²SCAN in the perfect crystal": "4 N at 2.19–2.24 Å, 2.0 μB", "binding_eV": {"r²SCAN": 2.74, "HSE06": 2.86}}, "0": {"r²SCAN at the core": "5 N + 1 Al at 2.23–2.78 Å, 1.0 μB", "r²SCAN in the perfect crystal": "4 N at 2.18–2.24 Å, 1.0 μB", "binding_eV": {"r²SCAN": 2.4, "HSE06": 2.39}}, "−1": {"r²SCAN at the core": "5 N + 1 Al at 2.25–2.78 Å, 0.0 μB", "r²SCAN in the perfect crystal": "4 N at 2.19–2.25 Å, 0.0 μB", "binding_eV": {"r²SCAN": 2.09, "HSE06": 2.04}}}, "charge_levels": {"about": "Transitions between the charges that count, in eV above the perfect crystal's valence edge, so with no shallow, hydrogen-like ones. HSE06 has only the charges that r²SCAN makes stable, or nearly so, in or near its gap, at the core or in the crystal. The core's are given only within the window in which the clean core stays neutral, as judged by the clean array's bands and by opening a bond to trap two carriers, with like trials of one. Here it's narrowed by a deeper trap, which separate runs found by relaxing a guest's charged form without the guest.", "r²SCAN": {"crystal's_gap": 4.91, "in_the_perfect_crystal": {"+1/0": 0.05, "0/−1": 0.59}, "window": [0.28, 4.6], "at_the_core": {"+1/0": 0.39, "0/−1": 0.91}, "binding_eV_with_the_Fermi_level_at_the_window's_ends": [2.52, 2.09]}, "HSE06": {"crystal's_gap": 5.59, "in_the_perfect_crystal": {"+1/0": 0.33, "0/−1": 1.0}, "window": [0.27, 5.17], "at_the_core": {"+1/0": 0.8, "0/−1": 1.35}, "binding_eV_with_the_Fermi_level_at_the_window's_ends": [2.86, 2.04]}}, "by_place": {"about": "r²SCAN's binding at each unlike place that it relaxed, with the charge −1 there and in the perfect crystal.", "columns": ["x from the core's middle (Å)", "y", "the clean site's volume (% over the crystal's)", "nearest atoms", "binding (eV)"], "rows": [[0.9, -0.8, 3.4, "5 N + 1 Al at 2.25–2.78 Å", 2.09], [-0.7, 1.6, 2.7, "5 N + 1 Al at 2.27–2.73 Å", 1.76], [1.9, 1.6, -0.3, "4 N at 2.19–2.34 Å", 0.99], [7.3, 6.6, 0.0, "4 N at 2.20–2.24 Å", 0.01, "between the dislocations"]]}, "structures_in_r²SCAN": {"about": "Of the main states. Atoms are given in Å from the guest, with z along the line, and at the core y normal to (0001). The crystal's nearest neighbours are 1.89 Å apart. A Löwdin charge depends on its basis, and suits only a comparison of the two places.", "clean_core": {"period_ang": 3.11, "in_6.21_ang_of_line": {"rings_of_3_4_5_or_7_atoms": {}, "atoms_without_their_four_usual_neighbours": {}}, "shortest_and_longest_bonds_ang": {"Al–N": [1.84, 2.08]}, "least_and_greatest_bond_angle_deg": [91, 133]}, "at_the_core": {"ang_from_the_core's_middle": 1.2, "clean_site's_Voronoi_volume_percent_over_the_crystal's": 3.4, "clean_site's_neighbours": {"N": 4}, "electron's_potential_energy_at_the_clean_site_over_the_far_atoms'_eV": -0.65, "nearest_atoms": "5 N + 1 Al at 2.25–2.78 Å", "ang_off_its_site": 0.09, "host_atoms_that_moved_over_0.3_bonds": 0, "Lowdin_charge_e": 1.86, "moment_added_to_the_cell_muB": 0.0, "charge_correction_eV": 0.1, "atoms": ["Ca 0.00 0.00 0.00", "N 1.20 -0.65 1.79", "N 1.15 -0.70 -1.82", "N -1.94 -0.67 -1.05", "N 0.06 2.22 0.78", "N -1.62 -0.57 2.17", "Al -2.74 0.02 0.45", "Al 1.01 2.58 -0.83", "N 0.08 -3.02 -0.24", "Al 1.07 -2.46 1.42", "N 0.03 1.88 -2.38", "Al -1.75 -2.49 -0.72", "Al 2.81 -0.03 -1.42", "Al 0.13 0.00 3.16", "Al 0.07 -0.07 -3.18", "Al 1.04 -2.52 -1.79", "N -2.68 1.89 -0.06", "Al -1.69 2.55 1.38", "Al 2.87 0.01 1.78"]}, "in_the_perfect_crystal": {"nearest_atoms": "4 N at 2.19–2.25 Å", "ang_off_its_site": 0.04, "host_atoms_that_moved_over_0.3_bonds": 0, "Lowdin_charge_e": 1.84, "moment_added_to_the_cell_muB": 0.0, "charge_correction_eV": 0.11, "atoms": ["Ca 0.00 0.00 0.00", "N -1.06 -0.65 1.81", "N -1.06 -0.65 -1.81", "N 2.10 -0.65 0.00", "N -0.01 2.25 0.00", "N -0.01 -2.98 0.00", "Al 1.85 -2.47 0.00", "Al -0.94 -2.46 -1.60", "Al -0.94 -2.46 1.60", "Al 1.80 2.58 0.00", "Al -0.03 0.03 -3.15", "Al -0.03 0.03 3.15", "Al -0.92 2.58 1.57", "Al -0.92 2.58 -1.57", "Al 2.75 0.03 -1.56", "Al 2.75 0.03 1.56", "Al -2.74 0.03 -1.60", "Al -2.74 0.03 1.60"]}}, "run_times": ["r²SCAN relaxation of the host alone in the dipole's cell, with a search for lower electronic states, in our DFT code (576 atoms): 324 s on 16 vCPUs (AMD EPYC).", "a search of a defect's sites and shapes, with the learned potential PET-MAD, 2 runs (576 atoms): 284 to 329 s each on 16 vCPUs (AMD EPYC).", "r²SCAN relaxation of the defect in the dipole's cell, with a search for lower electronic states, in our DFT code, 9 runs (576 atoms): 19 to 90 s each on one H100.", "relaxations with a learned potential, and not DFT, 9 runs (576 atoms): 3 to 14 s each on one shared H100.", "HSE06 single point of the defect in the dipole's cell, with a search for lower electronic states, in our DFT code, 3 runs (576 atoms): 34 to 37 s each on one H100.", "HSE06 single point of the host alone in the dipole's cell, with a search for lower electronic states, in our DFT code (576 atoms): 27 s on one H200.", "r²SCAN relaxation of carriers that the clean core traps, in the dipole's cell, with a search for lower electronic states, in our DFT code, 4 runs (576 atoms): 396 to 1,771 s each on 16 vCPUs (AMD EPYC, Intel Xeon).", "HSE06 single point of carriers that the clean core traps, in the dipole's cell, with a search for lower electronic states, in our DFT code (576 atoms): 1,418 s on 32 vCPUs (AMD EPYC).", "dielectric-dependent r²SCAN hybrid single point of the defect in the dipole's cell, with a search for lower electronic states, in our DFT code (576 atoms): 42 s on one H100.", "dielectric-dependent r²SCAN hybrid single point of the host alone in the dipole's cell, with a search for lower electronic states, in our DFT code (576 atoms): 50 s on one H200.", "r²SCAN relaxation of the host alone in the perfect supercell, with a search for lower electronic states, in our DFT code (576 atoms): 280 s on 16 vCPUs (AMD EPYC).", "r²SCAN relaxation of the defect in the perfect supercell, with a search for lower electronic states, in our DFT code, 7 runs (576 atoms): 19 to 183 s each on one H100.", "HSE06 single point of the defect in the perfect supercell, with a search for lower electronic states, in our DFT code, 3 runs (576 atoms): 35 to 149 s each on one H100.", "HSE06 single point of the host alone in the perfect supercell, with a search for lower electronic states, in our DFT code (576 atoms): 33 s on one H100.", "dielectric-dependent r²SCAN hybrid single point of the defect in the perfect supercell, with a search for lower electronic states, in our DFT code (576 atoms): 42 s on one H100.", "dielectric-dependent r²SCAN hybrid single point of the host alone in the perfect supercell, with a search for lower electronic states, in our DFT code (576 atoms): 37 s on one H200."]}